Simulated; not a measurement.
{"subject": "InGaZnO₄ with Pb on 6.25% of the Ga sites (7.7×10²⁰ cm⁻³)", "series": ["Dopants on 6.25% of the Ga sites of InGaZnO₄ (7.7×10²⁰ cm⁻³)", "Pb on Ga in InGaZnO₄"], "host": {"name": "InGaZnO₄", "space_group": "R3m", "conventional_vectors_ang": {"a": [-1.655, 2.867, 0.0], "b": [3.311, 0.0, 0.0], "c": [0.0, 0.0, -25.765]}, "about": "Its lattice was relaxed beforehand in our DFT code, with r²SCAN. It's a crystal with its Ga and Zn in separate layers. Real IGZO has those mixed, and in transistors is mostly amorphous.", "conduction_edge_at": "Γ", "valence_edge_at": "0.33 of the way from Γ to Z"}, "cell": {"about": "One neutral dopant in a periodic cell with the undoped lattice, so the dopants form an ordered array, all of them substitutional, with no pairs, clusters or compensating defects. It doesn't show whether so much can be dissolved, or how much of it would be active in a real sample. In particular, one neutral dopant can't form a negative DX centre by taking another's electron.", "formula": "Zn16In16Ga15O64Pb", "nearest_dopants_apart_ang": 11.5, "vectors_ang": [[-6.621, 3.823, 8.588], [6.621, 3.823, 8.588], [0.0, 7.646, -8.588]]}, "structure": {"method": "r²SCAN in VASP 6.6.1 (our patched build), on a k-mesh of 3×3×3, through Γ, with our own optimiser. PBEsol first relaxed 6 starts with no symmetry in a cell of 63 atoms: the dopant on its site, with its neighbours moved out or in, with a bond broken in either of two ways, and shaken. r²SCAN then relaxed the lowest few there, each with the symmetry that it nearly had, and the best once more with no symmetry and a bond stretched. The lowest, and up to three others that might be lower at this concentration, were then relaxed in this cell. A form with less symmetry is taken only if it's lower by about 0.03 eV. In r²SCAN, a dopant whose valence differs from the replaced atom's began with a moment, and unless one is given lost it, or was lower without it. A hybrid's own relaxation, which wasn't run, might trap a carrier that this leaves free.", "site": "Ga site, beside 5 O", "point_group": "3m", "keeps_the_site's_symmetry": true, "dopant's_move_ang": 0.06, "bonds_ang": ["O 2.173", "O 2.173", "O 2.173", "O 2.186", "O 2.223"], "moment_bohr_magnetons": 0.93, "the_replaced_atom's_bonds_ang": ["O 1.911", "O 1.911", "O 1.911", "O 1.954", "O 1.971"], "atoms_near_the_dopant_ang": ["Pb 0.000 0.000 0.000", "O -1.882 1.086 0.004", "O 0.000 -2.173 0.004", "O 1.882 1.086 0.004", "O 0.000 0.000 2.186", "O 0.000 0.000 -2.223", "Zn -1.736 1.002 -2.524", "Zn 0.000 -2.005 -2.525", "Zn 1.736 1.002 -2.525", "Ga 1.686 2.939 0.059", "Ga -1.703 -2.930 0.059", "Ga -1.686 2.939 0.059", "Ga -3.388 -0.010 0.059", "Ga 1.702 -2.930 0.059", "Ga 3.388 -0.010 0.059", "In -1.678 0.969 3.154", "In 0.000 -1.938 3.154", "In 1.678 0.969 3.154", "O 3.321 -1.918 0.043", "O 0.000 3.835 0.043", "O -3.322 -1.918 0.043", "O 1.657 2.903 -1.930", "O -1.685 -2.886 -1.930", "O -1.657 2.903 -1.930", "O -3.342 -0.016 -1.930", "O 1.685 -2.886 -1.930", "O 3.342 -0.016 -1.930", "O 1.641 2.873 2.023", "O -1.667 -2.858 2.023", "O -1.641 2.873 2.023", "O -3.308 -0.015 2.023", "O 1.667 -2.858 2.023", "O 3.308 -0.015 2.023"]}, "lattice_strain": {"method": "r²SCAN in VASP 6.6.1 (our patched build): the doped cell's stress, less the undoped cell's and corrected for the plane waves' cutoff and the forces left on its atoms, over the host's stiffness. This is the strain that would free the cell, to first order, averaged over the dopant's orientations. It includes the free carriers' own effect. The bands below are at the undoped lattice, and the gap's further change is the undoped host's under this strain, in r²SCAN.", "known_error": "Against measured lattices, for 17 dopants in Si, Ge, diamond, GaAs, GaSb and two oxides, the median error in the strain over the dopants' density was 0.25 Å³, or 9%, with every sign right, which passed our check. In those oxides, Nb's in SrTiO₃ was 1% too large, and Sn's in In₂O₃ 37% too small. It has no layered host.", "mean_linear_strain_percent": 0.399, "by_axis_percent": {"across c": 0.445, "along c": 0.309}, "linear_strain_over_the_dopants'_density_ang3": 5.21, "gap's_further_change_eV": -0.044}, "bands": {"method": "Each method is a self-consistent run in VASP 6.6.1 (our patched build) on the structure above, with a Gaussian smearing of 0.08 eV and no spin–orbit coupling. Our own script unfolds its orbitals by projecting them on the host's Bloch states. A doped cell's band edge is where most of the weight of the host's edge state has gone, so the dopant's own states may lie in the gap beyond it. Where the dopant splits degenerate states, an edge or valley is the mean of those that fold onto one k-point of the cell. Changes are from the same cell with no dopant, and an edge's own shift is against the mean potential at the cores of the host's atoms beyond the dopant's neighbours. A share on an atom is that of the weight within all the atoms' spheres. Carriers count as free where over half of their orbital (or 35%, if that gives a whole number of them) lies on the host's few states nearest the edge, or nearly all on its nearest dozen, and the edge itself holds some. Two filled orbitals that share one such state evenly count as one. The plane waves reach 430 eV, with the PAW files Ga_d_GW, In_d_GW, O_GW, Pb_d_GW and Zn_GW. Levels are from the doped cell's valence edge, and their ranges are over the k-points that were run. The dopant's own are the states with over a quarter of their weight on it, within the energies that were looked at. For these levels, an edge that isn't well defined is taken as the undoped cell's, aligned by the potential at the cores, or, in a cell with no free carriers or partly filled band, as its lowest empty level, if that is higher.", "known_error": "Which of a dopant's carriers are bound, and its own levels, weren't checked against measurements, and one dopant in a cell can't be a mixture of charge states. Mo on 6.25% of In₂O₃'s In sites has no free electrons here in HSE06, though measured Mo-doped films have 2 to 5×10²⁰ cm⁻³. In our tests on F in ZnO and Al in Si, a cutoff of 620 eV with finer grids moved the meta-GGAs' change of gap, Fermi level and mass by at most 1%. For Al in 54 atoms of Si, a finer k-mesh moved HSE06's by 3%, 1% and under 1%. The array's shape matters. For 147 dopants in two shapes of cell, scaled to one concentration, r²SCAN's change of gap differed by a median of 0.012 eV (28% of it), and for one in ten by over 0.04 eV, or more than its own size. ", "r²SCAN, a meta-GGA": {"k_mesh": "3×3×3, through Γ", "spin": "It was started with a moment, and the array's moments are all parallel. An edge's level is the two spins' mean.", "outcome": "The dopant mixes so strongly with the host's conduction band that its electrons are neither clearly free nor clearly bound, so they are given no number, Fermi level or mass.", "moment_bohr_magnetons": {"cell": 0.93, "in_the_dopant's_sphere": 0.24, "in_its_neighbours'": 0.49}, "undoped_gap_eV": 1.746, "conduction_edge": {"note": "It isn't well defined, since the dopant spreads its weight over levels that lie well apart.", "split_in_the_majority_spin_between": [{"shift_eV": -0.66, "weight_percent": 57}, {"shift_eV": 0.604, "weight_percent": 42}]}, "valence_edge": {"shift_eV": 0.01, "weight_kept_percent": 97, "on_the_dopant_percent": 0.0, "minority_spin_over_majority_eV": 0.008}, "gap_between_the_cell's_filled_and_empty_bands_at_the_k_points_run_eV": -0.061, "impurity_bands_in_the_gap": [{"spin": "majority", "mean_eV": 1.37, "range_eV": [1.08, 1.44], "filled_percent": 96, "on_the_dopant_percent": 31, "on_its_neighbours_percent": 46, "can_hold_electrons": 1}], "dopant's_own_levels": [{"shell": "s", "lies": "in the gap", "spin": "majority", "mean_eV": 1.39, "range_eV": [1.32, 1.44], "filled_percent": 96, "on_the_dopant_percent": 32}], "energies_looked_at_eV": [-1.1, 5.2], "notes": ["The cell's own gap is negative, as its filled and empty bands overlap."]}, "TASK, a meta-GGA made for band gaps": {"k_mesh": "3×3×3, through Γ", "spin": "It was started with a moment, and the array's moments are all parallel. An edge's level is the two spins' mean.", "outcome": "It gives no free carriers.", "moment_bohr_magnetons": {"cell": 1.0, "in_the_dopant's_sphere": 0.31, "in_its_neighbours'": 0.58}, "undoped_gap_eV": 2.672, "conduction_edge": {"note": "It isn't well defined, since the dopant spreads its weight over levels that lie well apart.", "split_in_the_minority_spin_between": [{"shift_eV": -0.702, "weight_percent": 54}, {"shift_eV": 0.558, "weight_percent": 46}]}, "valence_edge": {"shift_eV": 0.017, "weight_kept_percent": 97, "on_the_dopant_percent": 0.0, "minority_spin_over_majority_eV": 0.013}, "gap_between_the_cell's_filled_and_empty_bands_at_the_k_points_run_eV": 0.425, "conduction_band_at_the_level_that_one_electron_for_each_dopant_would_reach": {"slope_over_the_undoped_band's": 0.93, "with_only_the_seven_nearest_put_down_to_the_array": 0.91, "with_the_array's_own_slowing": 0.78, "weight_kept_percent": 82, "on_the_dopant_percent": 2.8, "mostly_in_its_shell": "s", "on_the_replaced_atom_when_undoped_percent": 1.1}, "impurity_bands_in_the_gap": [{"spin": "majority", "mean_eV": 1.5, "range_eV": [1.36, 1.53], "filled_percent": 100, "on_the_dopant_percent": 35, "on_its_neighbours_percent": 49, "can_hold_electrons": 1}, {"spin": "minority", "mean_eV": 2.2, "range_eV": [1.95, 2.25], "filled_percent": 0, "on_the_dopant_percent": 34, "on_its_neighbours_percent": 46, "can_hold_electrons": 1}], "dopant's_own_levels": [{"shell": "s", "lies": "in the gap", "spin": "majority", "mean_eV": 1.5, "range_eV": [1.36, 1.53], "filled_percent": 100, "on_the_dopant_percent": 35}, {"shell": "s", "lies": "in the gap", "spin": "minority", "mean_eV": 2.2, "range_eV": [1.95, 2.25], "filled_percent": 0, "on_the_dopant_percent": 34}], "energies_looked_at_eV": [-1.1, 6.2]}, "LAK, a meta-GGA made for gaps and bonding": {"k_mesh": "3×3×3, through Γ", "spin": "It was started with a moment, and the array's moments are all parallel. An edge's level is the two spins' mean.", "outcome": "It gives no free carriers.", "moment_bohr_magnetons": {"cell": 0.99, "in_the_dopant's_sphere": 0.29, "in_its_neighbours'": 0.55}, "undoped_gap_eV": 1.978, "conduction_edge": {"note": "It isn't well defined, since the dopant spreads its weight over levels that lie well apart.", "split_in_the_majority_spin_between": [{"shift_eV": -0.841, "weight_percent": 47}, {"shift_eV": 0.519, "weight_percent": 52}]}, "valence_edge": {"shift_eV": 0.011, "weight_kept_percent": 97, "on_the_dopant_percent": 0.0, "minority_spin_over_majority_eV": 0.01}, "gap_between_the_cell's_filled_and_empty_bands_at_the_k_points_run_eV": 0.202, "impurity_bands_in_the_gap": [{"spin": "majority", "mean_eV": 1.36, "range_eV": [1.13, 1.41], "filled_percent": 100, "on_the_dopant_percent": 33, "on_its_neighbours_percent": 47, "can_hold_electrons": 1}], "dopant's_own_levels": [{"shell": "s", "lies": "in the gap", "spin": "majority", "mean_eV": 1.36, "range_eV": [1.13, 1.41], "filled_percent": 100, "on_the_dopant_percent": 33}], "energies_looked_at_eV": [-1.1, 5.5]}, "no_result": {"HSE06": "It wasn't run in this cell."}, "agreement": "The methods that give one agree on the number of free carriers."}, "run_times": ["PBEsol relaxation of a doped cell in VASP, 6 runs (63 atoms): 304 to 717 s each on 8 vCPUs (AMD EPYC, Intel Xeon).", "r²SCAN relaxation of a doped cell in VASP, 4 runs (63 to 112 atoms): 3,389 to 9,778 s each on 32 vCPUs (AMD EPYC, Intel Xeon).", "r²SCAN bands of the doped cell in VASP (112 atoms): 2,426 s on 32 vCPUs (Intel Xeon).", "r²SCAN bands of the undoped cell in VASP (112 atoms): 1,329 s on 32 vCPUs (Intel Xeon).", "TASK bands of the doped cell in VASP (112 atoms): 6,653 s on 32 vCPUs (Intel Xeon).", "TASK bands of the undoped cell in VASP (112 atoms): 3,031 s on 32 vCPUs (AMD EPYC).", "LAK bands of the doped cell in VASP (112 atoms): 2,786 s on 32 vCPUs (Intel Xeon).", "LAK bands of the undoped cell in VASP (112 atoms): 1,080 s on 32 vCPUs (Intel Xeon).", "r²SCAN stress of the doped cell in VASP (112 atoms): 4,672 s on 32 vCPUs (AMD EPYC).", "r²SCAN stress of the undoped cell in VASP (112 atoms): 1,818 s on 32 vCPUs (AMD EPYC)."]}